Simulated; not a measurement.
{"formula": "AlCr2VO6", "space_group": "R3", "property": "relaxed structure and formation energy", "method": {"name": "r²SCAN+U (U = 1 eV on Cr and 1 eV on V)", "program": "dft", "known_error": "On oxides and halides with a U in our tests, it missed measured formation enthalpies by 0.03 eV per atom and volumes by 1% on average. Its competing phases and elements may have used any of our builds. Put on one zero, their energies agreed within 0.13 meV per atom in nine of ten, but about one magnetic run in fifty ended in another state."}, "notes": ["A learned potential took the relaxation's first steps, and DFT finished it. No distortion of lower symmetry was looked for, except any that an order of spins or orbitals brings, so the crystal may be unstable against one.", "The hull is built from a list of measured and predicted phases of these elements, in the same method. Most of those were relaxed by a learned potential and then loosely by DFT, which in a few left the potential's cell as it was.", "The energies of the metals with a U, and of O₂, F₂ and Cl₂, each have a shift that is fitted to measured formation enthalpies.", "A label such as Cr1 counts that element's sites, in the structure's order.", "The formation energy is relative to fcc Al, Cr's fitted energy, V's fitted energy and O₂'s fitted energy.", "Our list of phases has no other structure of this formula, so none was compared.", "In our tests on oxides, the gap in r²SCAN with a U missed measured ones by 0.5 eV on average, and was about as often too wide as too narrow.", "r²SCAN+U can choose the wrong magnetic order, or give one to a crystal that really has none."], "caution": "Some of these results are doubtful; see the notes after them.", "values": {"formation_energy_eV_per_atom": -2.649, "energy_above_hull_meV_per_atom": 17, "band_gap_eV": 1.58, "gap_is_direct": false, "least_direct_gap_eV": 1.62, "density_g_per_cm3": 4.84, "volume_Å3_per_atom": 9.53, "magnetic_order": "ferrimagnetic", "kind_of_order_is_decided_in_this_method": false, "net_moment_μB_per_formula_unit": 2.0, "dimensions_of_bonding": 3, "is_polar": true, "nearest_neighbours_Å": {"Al–O": 1.86, "Cr–O": 1.96, "V–O": 1.97}, "neighbours": {"Al": "6 O (3 at 1.86 and 3 at 1.98 Å) [AlO₆ octahedron, angles 80 to 100°]", "Cr1": "6 O (3 at 1.99 and 3 at 2.01 Å) [CrO₆ octahedron, angles 79 to 99°]", "Cr2": "6 O (3 at 1.96 and 3 at 2.02 Å) [CrO₆ octahedron, angles 83 to 101°]", "V": "6 O (3 at 1.97 and 3 at 2.08 Å) [VO₆ octahedron, angles 80 to 100°]", "O1": "2 Cr at 1.96 and 2.01 Å, 1 V at 1.97 Å and 1 Al at 1.98 Å", "O2": "1 Al at 1.86 Å, 2 Cr at 1.99 and 2.02 Å and 1 V at 2.08 Å"}, "shortest_distances_of_other_pairs_Å": {"Cr–V": 2.69, "Al–Cr": 2.69, "Cr–Cr": 3.63, "Al–V": 3.64}, "lowest_mixture_of_other_formulas": [{"formula": "Cr2O3", "space_group": "R-3c", "share_of_atoms": 0.5, "formation_energy_eV_per_atom": -2.375, "structure_is_from": "the Materials Project"}, {"formula": "Al2O3", "space_group": "R-3c", "share_of_atoms": 0.25, "formation_energy_eV_per_atom": -3.397, "structure_is_from": "the Materials Project"}, {"formula": "V2O3", "space_group": "C2/c", "share_of_atoms": 0.25, "formation_energy_eV_per_atom": -2.517, "structure_is_from": "the Materials Project"}], "energy_above_that_mixture_meV_per_atom": 17}, "structure": {"cell": {"a": 4.936, "c": 13.55}, "sites": [["Al", "3a", 0, 0, 0], ["Cr", "3a", 0, 0, 0.1987], ["Cr", "3a", 0, 0, 0.6984], ["V", "3a", 0, 0, 0.4999], ["O", "9b", -0.0002, 0.7016, 0.0981], ["O", "9b", 0.0133, 0.3603, 0.2693]], "relaxed_in": "r²SCAN+U (U = 1 eV on Cr and 1 eV on V)", "before_relaxation": {"source": "a calculated one from the Alexandria database", "space_group": "R3", "cell": {"a": 5.038, "c": 13.681}, "sites": [["Al", "3a", 0, 0, 0], ["Cr", "3a", 0, 0, 0.2007], ["Cr", "3a", 0, 0, 0.7004], ["V", "3a", 0, 0, 0.4994], ["O", "9b", 0.0034, 0.7065, 0.0978], ["O", "9b", 0.0141, 0.3636, 0.2693]]}}, "notes_on_the_results": {"notes": ["Through its 6 O, Al shares a face with 1 Cr, edges with 3 Cr, and corners with 3 Cr and 6 V. Through its 6 O, Cr1 shares a face with 1 Al, edges with 3 V, and corners with 3 Al and 6 Cr (Cr–O–Cr 130 to 133°). Through its 6 O, Cr2 shares a face with 1 V, edges with 3 Al, and corners with 6 Cr (Cr–O–Cr 130 to 133°) and 3 V. Through its 6 O, V shares a face with 1 Cr, edges with 3 Cr, and corners with 6 Al and 3 Cr.", "The magnetic order is undecided, since the lowest states are too close to rank with confidence.", "The gap depends on the order: in r²SCAN+U and on the same k-points, another state, with opposed spins and no net moment, has a gap that is 0.08 eV narrower.", "Occupations of the d shells' natural orbitals, out of 1 for each spin, with U = 1 eV on Cr and 1 eV on V: Cr1, majority 0.98 × 3, 0.30 × 2 and minority 0.25 × 2, 0.10, 0.09 × 2; Cr2, majority 0.98 × 2, 0.97, 0.32 × 2 and minority 0.24 × 2, 0.09, 0.08 × 2; V, majority 0.97 × 2, 0.25 × 2, 0.14 and minority 0.21 × 2, 0.11, 0.07 × 2.", "The electrons with a U may settle in several states, and this is the lowest that a search found in this cell.", "The band gap is indirect, from a point near k = (0.42, −0.28, 0.7) to a point near k = (0.36, 0.36, 0). Both edges of the gap belong to the majority spin. The least direct gap within one spin lies at a point near k = (0.52, −0.33, 0.84). Here k is in the reciprocal axes of the conventional cell."]}, "run_times": {"relaxation_and_ground_state": ["The learned potential PET-OMat, first guess at the structure, which DFT may not use (10 atoms): 9 s on 4 vCPUs (AMD EPYC).", "r²SCAN+U single point, 15 runs: from 7 s (10 atoms, 100 k-points, light settings) to 32 s (10 atoms, 432 k-points, spin-polarised) on 4 vCPUs (AMD EPYC), summing to 3.0 min.", "r²SCAN+U single point, 11 runs (spin-polarised): from 11 s (20 atoms, 64 k-points, light settings) to 21 s (20 atoms, 256 k-points) on 16 vCPUs (AMD EPYC), summing to 2.8 min.", "r²SCAN+U search for the lowest filling of the orbitals, 2 runs (10 atoms, 3×3×3 k-mesh, spin-polarised, light settings): 7 to 31 s each on 4 vCPUs (AMD EPYC).", "r²SCAN+U relaxation, 5 runs (spin-polarised): from 8 s (10 atoms, 98 k-points, 6 steps) to 54 s (20 atoms, 60 k-points, 10 steps) on 16 vCPUs (AMD EPYC), summing to 1.7 min.", "r²SCAN+U single point with band energies, 3 runs (10 atoms, 8×8×8 k-mesh, spin-polarised): from 10 s (bands at 19 k-points) to 16 s (bands at 141 k-points) on 16 vCPUs (AMD EPYC), summing to 38 s.", "Together these used 98 vCPU-minutes."]}}